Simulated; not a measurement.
{"formula": "Ba3LuB9O18", "space_group": "P6_3/m", "property": "effective masses", "method": {"name": "r²SCAN without spin–orbit coupling or phonons, as the bare bands' conductivity masses, averaged over each edge's carriers at 300 K", "program": "The DFT code and BoltzTraP2 26.3.1", "known_error": "We have no test on bands as narrow as its holes', whose masses depend strongly on the functional, and whose real carriers often hop as small polarons, while in our tests the electrons' masses of 12 semiconductors were 8% off HSE06's."}, "notes": ["A carrier's mass is the harmonic mean over directions.", "The distance to the next band is the least at one k-point, among the states within 0.1 eV of the edge.", "r²SCAN puts lutetium's filled 4f level too high, so it may form the valence top here or mix into it, where a real crystal's doesn't.", "Coordinates of k are in the reciprocal axes of the conventional cell.", "The remaining notes are on the crystal's structure and ground state.", "The gap in r²SCAN is typically 20 to 30% too narrow, by our tests."], "caution": "Some of these results are doubtful; see the notes after them.", "structure": {"cell": {"a": 7.202, "c": 16.701}, "sites": [["Ba", "2a", 0, 0, 0.25], ["Ba", "4f", "1/3", "2/3", 0.1291], ["Lu", "2b", 0, 0, 0], ["B", "6h", 0.495, 0.1161, 0.25], ["B", "12i", 0.1661, 0.4481, 0.5812], ["O", "6h", 0.0823, 0.415, 0.25], ["O", "6h", 0.4576, 0.2901, 0.25], ["O", "12i", 0.0066, 0.2471, 0.5813], ["O", "12i", 0.1223, 0.6174, 0.5805]], "relaxed_in": "r²SCAN", "starting_structure": "a calculated one from the Materials Project"}, "values": {"electron_mass_mₑ": 0.54, "electron_masses_by_direction_mₑ": {"in the ab plane": 0.66, "along c": 0.4}, "electron_density_of_states_mass_mₑ": 0.55, "effective_density_of_conduction_states_at_300_K_per_cm3": 1e+19, "conduction_bottom_at": "Γ", "distance_to_the_next_conduction_band_eV": 0.48, "hole_mass_mₑ": 6.1, "hole_masses_by_direction_mₑ": {"in the ab plane": 4.5, "along c": 19}, "hole_density_of_states_mass_mₑ": 12, "effective_density_of_valence_states_at_300_K_per_cm3": 1e+21, "valence_top_at": "near k = (0.23, 0.35, 0)", "distance_to_the_next_valence_band_eV": 0.0}, "ground_state": {"method": "r²SCAN", "program": "dft", "energy_above_hull_meV_per_atom": 3, "magnetic_order": "none"}, "notes_on_the_results": {"notes": ["HSE06 puts the valence top at H, so the holes' masses may differ from these."]}, "run_times": {"this_property": ["r²SCAN single point with band energies, 7 runs (62 atoms, 32 k-points): from 9 s (bands at 1 k-point) to 2.5 min (bands at 320 k-points) on 16 vCPUs (AMD EPYC), summing to 8.0 min.", "BoltzTraP2, band interpolation and Boltzmann transport (62 atoms, 12 bands, 212 irreducible k-points): 12 s on 4 vCPUs (Intel Xeon).", "Together these used 2.1 vCPU-hours."]}}